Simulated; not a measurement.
{"formula": "Rb3LaAs2O6", "space_group": "P-3m1", "property": "spin–orbit splittings at the band edges", "method": {"name": "r²SCAN with spin–orbit coupling", "program": "dft", "known_error": "In our tests on 11 semiconductors with no atom heavier than tellurium, r²SCAN's split-off energies were typically 5% under the measured ones (in Carrier and Wei, arXiv:cond-mat/0403409), while its gaps are usually too narrow, and its spin splittings have had only one test against measurement (Sakano et al., arXiv:1205.3005)."}, "notes": ["The bands, and so the gap, were made self-consistent with spin–orbit coupling, with no atom moved.", "The crystal has an inversion, which with time reversal keeps every level twofold, so no band's spins are split.", "The remaining notes are on the crystal's structure and ground state.", "The gap in r²SCAN is typically 20 to 30% too narrow, by our tests."], "structure": {"cell": {"a": 6.096, "c": 7.445}, "sites": [["Rb", "1a", 0, 0, 0], ["Rb", "2d", "1/3", "2/3", 0.3298], ["La", "1b", 0, 0, 0.5], ["As", "2d", "1/3", "2/3", 0.7969], ["O", "6i", 0.1843, 0.8157, 0.6893]], "relaxed_in": "r²SCAN", "starting_structure": "a guess, made by putting other elements into another crystal's structure, and relaxing or resizing it with learned potentials"}, "values": {"r²SCAN_gap_without_the_coupling_eV": 4.07, "r²SCAN_gap_with_the_coupling_eV": 4.07, "valence_top_at": "Γ", "conduction_bottom_at": "K", "valence_spin_splitting_meV": 0, "valence_spin_splitting_coefficient_α_eV_Å": 0, "conduction_spin_splitting_meV": 0, "conduction_spin_splitting_coefficient_α_eV_Å": 0}, "ground_state": {"method": "r²SCAN", "program": "dft", "energy_above_hull_meV_per_atom": 0, "magnetic_order": "none"}, "notes_on_the_results": {"notes": ["Without the coupling, neither edge is a threefold level that lies clear of the other bands, so no split-off energy is given."]}, "run_times": {"this_property": ["r²SCAN+SOC single point with band energies (12 atoms, 36 k-points, with a search for the band edges over many further k-points): 15 s on 16 vCPUs (Intel Xeon)."]}}